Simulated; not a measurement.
{"formula": "CdBeS2", "space_group": "I-42d", "property": "point defect", "of": {"defect": "Li on Be's site"}, "method": {"name": "HSE06 supercell at one k-point, with the atoms held where r²SCAN left them after a search in PBEsol, and corrected for its size", "program": "VASP 6.6.1, with our DFT code for the band gap and the permittivities, and pydefect 0.10.1 for the correction", "known_error": "Only two deep acceptors' levels were checked, which were 0.06 and 0.13 eV deeper than measured; it binds localised holes less deeply than our study in r²SCAN, by up to 2 eV in the widest gaps."}, "notes": ["Charges from +3 to −1 were calculated, in a supercell of 48 atoms whose images lie 10.0 Å apart. There, at one mean-value k-point, away from Γ, VASP relaxed 13 defect structures with PBEsol, and then, with r²SCAN, the best at each charge that the defect held. A relaxation stops, often at its first step in the second functional, once it is predicted to gain under 4 meV more in the first or 8 meV in the second, and that gain is counted. One that runs out of steps may have up to 50 meV left. The size correction (after Kumagai and Oba) uses a static permittivity of 8.9 to 9.0 by axis.", "This Li has no valence electron left to give once the defect's charge is −1, so at +1 the further holes are on the host's atoms. Only the nearest neighbours are listed, so longer bonds may be left out.", "The remaining notes are on the crystal's structure and ground state.", "The gap in r²SCAN is typically 20 to 30% too narrow, by our tests."], "caution": "Some of these results are doubtful; see the notes after them.", "values": {"host_band_gap_eV": 3.52, "stable_charges": [1, -1], "transition_levels": [{"charges": "+1/-1", "above_valence_band_eV": 0.45, "below_conduction_band_eV": 3.07}]}, "structure": {"cell": {"a": 5.47, "c": 10.183}, "sites": [["Cd", "4a", 0, 0, 0], ["Be", "4b", 0, 0, 0.5], ["S", "8d", 0.3137, 0.25, 0.125]], "relaxed_in": "r²SCAN", "starting_structure": "a calculated one from the Alexandria database"}, "ground_state": {"method": "r²SCAN", "program": "our DFT code", "energy_above_hull_meV_per_atom": 36, "magnetic_order": "none"}, "notes_on_the_results": {"notes": ["VASP then ran HSE06 on four of the defect's structures and on the perfect cell, with the atoms held. Those are the states that were stable in r²SCAN or might become so, and the hybrid hasn't tested any other charge. The valence-band top is the perfect cell's highest level, moved by r²SCAN's step from its k-point to the true top, and the gap of 3.5 eV is HSE06's by our DFT code.", "As the Fermi level rises through the gap, the defect's charge goes from +1 to −1. (+1/−1) lies 0.45 eV above the valence-band top and 3.07 eV below the conduction-band bottom. It takes more than one electron at once (negative U), and there the charge 0 lies 0.12 eV higher.", "Counting from the valence-band top, the study from r²SCAN's energies, in the same gap, has (+1/0) unsettled at 0.17 eV; (0/−1) at 0.58 eV. That study's energy at a charge of 0 isn't plain r²SCAN's, whose self-interaction tends to spread a carrier. The trapped hole's energy is taken from its orbital, as calculated in the same structure without that carrier.", "At a charge of −1, it has 4 S at 2.31 Å, where Be had 4 S at 2.13 Å. At a charge of +1, it has 4 S at 2.21 to 2.33 Å, where Be had 4 S at 2.13 Å, and lies 0.4 Å off the site, and 2 S atoms have moved 0.7 to 0.8 Å off their sites, and two S have formed a bond of 2.13 Å.", "With self-interaction taken out, the study in r²SCAN traps a hole 0.58 eV from the valence-band top, at a charge of 0. Methods can differ by half an eV or more on such a carrier, even on one structure.", "HSE06 often makes so wide a gap too narrow, by a few tenths of an eV or, in the widest, by over 2 eV, so levels may lie further from one edge or both than is given, and one just inside the true gap may be missed."]}, "run_times": {"this_property": ["Our DFT code, r²SCAN single point (8 atoms, 75 k-points): 7 s on 4 vCPUs (Intel Xeon).", "Our DFT code, HSE06 single point (8 atoms, 75 k-points): 28 s on 16 vCPUs (Intel Xeon).", "Our DFT code, r²SCAN single point with band energies (8 atoms, 147 k-points, bands at 4 k-points): 8 s on 4 vCPUs (Intel Xeon).", "Our DFT code, r²SCAN DFPT Γ-point phonons, permittivity and Born charges with their ground state (8 atoms, 5×5×5 k-mesh, further k-points of its own for the field's response): 19 s on 16 vCPUs (AMD EPYC).", "pydefect, finite-size charge corrections, 20 runs: 2 to 4 s each on 4 vCPUs (Intel Xeon), summing to 53 s.", "Its runs, timed or not, include those on the perfect crystal, and the semilocal search for the defect's structures."]}}